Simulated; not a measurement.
{"formula": "YNi2Al5", "space_group": "Immm", "property": "electric field gradients and quadrupole couplings", "method": {"name": "r²SCAN", "program": "our DFT code", "known_error": "In our tests on 74 crystals, 83 quadrupole couplings of various elements lay typically 10% from the measured ones, and within 25% four times in five, though small ones can be far off."}, "notes": ["The gradients are for atoms at rest. Vzz is the tensor's principal value of largest size. A coupling is the size of eQVzz/h, for the isotope's tabulated quadrupole moment Q (Stone, IAEA, INDC(NDS)-0833, 2021). A site's number counts its element's sites in the structure's order.", "The gradient at Ni is less sure than the known error says. In our repeats of gradients over 0.3 × 10²¹ V/m² that passed our other checks, our DFT code's and VASP's sizes differed by over a quarter at 17 of 48 sites of Ni and 12 of 44 of Ir, against 4% of all others."], "caution": "Some of these results are doubtful; see the notes after them.", "values": {"sites": {"Y": {"Vzz_1e21_V_per_m2": 8.55, "asymmetry": 0.06}, "Ni": {"Vzz_1e21_V_per_m2": 1.53, "asymmetry": 0.16, "isotope": "61Ni", "quadrupole_coupling_size_MHz": 6.0, "highest_NQR_line_MHz": 3.01}, "Al1": {"Vzz_1e21_V_per_m2": -4.45, "asymmetry": 0.19, "Vzz_axis": "along c (towards a neighbouring Ni)", "isotope": "27Al", "quadrupole_coupling_size_MHz": 15.8, "highest_NQR_line_MHz": 4.7}, "Al2": {"Vzz_1e21_V_per_m2": 1.74, "asymmetry": 0.95, "Vzz_axis": "along c", "isotope": "27Al", "quadrupole_coupling_size_MHz": 6.15, "highest_NQR_line_MHz": 1.64}}}, "structure": {"cell": {"a": 3.898, "b": 7.054, "c": 9.39}, "sites": [["Y", "2a", 0, 0, 0], ["Ni", "4j", 0.5, 0, 0.2562], ["Al", "2d", 0.5, 0, 0.5], ["Al", "8l", 0, 0.1892, 0.3418]], "relaxed_in": "r²SCAN", "starting_structure": "a calculated one, made by putting other elements into a structure from the Materials Project or the Crystallography Open Database and relaxing it with the learned potential PET-OMat"}, "ground_state": {"method": "r²SCAN", "program": "our DFT code", "energy_above_hull_meV_per_atom": 10, "magnetic_order": "none"}, "notes_on_the_results": {"notes": ["By Löwdin's projections, Al1's p orbital along the axis of Vzz holds 0.89 electrons, and the two across it 0.69 each on average; Al2's p orbital along the axis of Vzz holds 0.75 electrons, and the two across it 0.80 each on average. These counts move charge from anions to cations, so they compare only between sites with like neighbours, and to about 0.03 electron. In our tests an imbalance of under 0.2 electron followed the gradient poorly.", "At Y and Ni, a coarser mesh of k-points may change the gradient by up to a quarter, or by 0.04 × 10²¹ V/m² where it is small.", "Where the asymmetry is near 1, Vzz's sign and axis say little."]}, "run_times": {"this_property": ["Our DFT code, r²SCAN single point with electric field gradients, 2 runs (8 atoms): 9 s (1,536 k-points) and 16 s (3,600 k-points) on 16 vCPUs (AMD EPYC).", "Our DFT code, r²SCAN single point (8 atoms, 720 k-points): 22 s on 4 vCPUs (AMD EPYC).", "Together these used 8.1 vCPU-minutes."]}}